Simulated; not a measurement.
{"formula": "La2Ir4ZnSn3", "space_group": "P-4m2", "property": "electric field gradients and quadrupole couplings", "method": {"name": "r²SCAN", "program": "dft", "known_error": "These runs use's own PAW data, which differ from the ground state's."}, "notes": ["The gradients are for atoms at rest. Vzz is the tensor's principal value of largest size. A coupling is the size of eQVzz/h, for the isotope's tabulated quadrupole moment Q (Stone, IAEA, INDC(NDS)-0833, 2021). A site's number counts its element's sites in the structure's order.", "Spin–orbit coupling is left out, which can move the gradients at and beside Ir and Sn. In our tests it moved some heavy elements' by next to nothing, and Bi's in Bi₂Se₃ by over half."], "caution": "Some of these results are doubtful; see the notes after them.", "structure": {"cell": {"a": 4.395, "c": 10.979}, "sites": [["La", "2g", 0, 0.5, 0.2548], ["Ir", "1a", 0, 0, 0], ["Ir", "1b", 0.5, 0.5, 0], ["Ir", "2g", 0, 0.5, 0.6314], ["Zn", "1c", 0.5, 0.5, 0.5], ["Sn", "1d", 0, 0, 0.5], ["Sn", "2g", 0, 0.5, 0.8692]], "relaxed_in": "r²SCAN", "starting_structure": "a calculated one from the Alexandria database"}, "values": {"sites": {"La": {"Vzz_1e21_V_per_m2": -3.63, "asymmetry": 0.99, "isotope": "139La", "quadrupole_coupling_size_MHz": 18.1, "highest_NQR_line_MHz": 3.47}, "Ir1": {"Vzz_1e21_V_per_m2": 5.03, "asymmetry": 0.0, "Vzz_axis": "along c", "isotope": "191Ir", "quadrupole_coupling_size_MHz": 99.2, "highest_NQR_line_MHz": 49.6}, "Ir2": {"Vzz_1e21_V_per_m2": 4.11, "asymmetry": 0.0, "Vzz_axis": "along c", "isotope": "191Ir", "quadrupole_coupling_size_MHz": 81.2, "highest_NQR_line_MHz": 40.6}, "Ir3": {"Vzz_1e21_V_per_m2": 17.7, "asymmetry": 0.3, "Vzz_axis": "at right angles to c", "isotope": "191Ir", "quadrupole_coupling_size_MHz": 349, "highest_NQR_line_MHz": 177}, "Zn": {"Vzz_1e21_V_per_m2": 0.98, "asymmetry": 0.0, "isotope": "67Zn", "quadrupole_coupling_size_MHz": 2.91, "highest_NQR_line_MHz": 0.872}, "Sn1": {"Vzz_1e21_V_per_m2": -6.44, "asymmetry": 0.0}, "Sn2": {"Vzz_1e21_V_per_m2": -7.27, "asymmetry": 0.05}}}, "ground_state": {"method": "r²SCAN", "program": "dft", "energy_above_hull_meV_per_atom": 30, "magnetic_order": "none"}, "notes_on_the_results": {"notes": ["By Löwdin's projections in the DFT code, Ir1's d orbitals hold 8.17 electrons, and dxy + dx²−y² − (dxz + dyz)/2 − dz² is −0.14, with z along the axis of Vzz; Ir2's d orbitals hold 8.17 electrons, and dxy + dx²−y² − (dxz + dyz)/2 − dz² is −0.14, with z along the axis of Vzz; Ir3's d orbitals hold 8.34 electrons, and dxy + dx²−y² − (dxz + dyz)/2 − dz² is −0.09, with z along the axis of Vzz. These counts move charge from anions to cations, so they compare only between sites with like neighbours, and to about 0.03 electron. A positive imbalance makes Vzz more positive, but uneven p orbitals, which aren't counted, often outweigh it.", "The gradient at Ir1, Ir2 and Ir3 is less sure than the known error says.", "At La, Zn, Sn1 and Sn2, a coarser mesh of k-points may change the gradient by up to a quarter, or by 0.04 × 10²¹ V/m² where it is small.", "Where the asymmetry is near 1, Vzz's sign and axis say little."]}, "run_times": {"this_property": ["r²SCAN single point with electric field gradients (10 atoms, 1,960 k-points): 1.8 min on 4 vCPUs (Intel Xeon).", "r²SCAN single point with electric field gradients on a coarser k-mesh as a check (10 atoms, 800 k-points): 58 s on 4 vCPUs (Intel Xeon).", "r²SCAN single point (10 atoms, 384 k-points): 54 s on 4 vCPUs (AMD EPYC).", "Together these used 15 vCPU-minutes."]}}